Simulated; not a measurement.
{"formula": "CoPt(NH3)4(C2O4)2·4H2O", "space_group": "I222", "property": "relaxed structure and formation energy", "method": {"name": "r²SCAN+U+rVV10 (U = 2.3 eV on Co)", "program": "dft", "known_error": "On molecular and organic crystals with hydrogen in our tests, none with a Hubbard U, it put 14 formation energies 0.1 eV per atom below their measured enthalpies, and made volumes 5% too small, on average. Its competing phases and elements may have used any of our builds. Put on one zero, their energies agreed within 0.13 meV per atom in nine of ten, but about one magnetic run in fifty ended in another state."}, "notes": ["A learned potential took the relaxation's first steps, and DFT finished it. No distortion of lower symmetry was looked for, except any that an order of spins or orbitals brings, so the crystal may be unstable against one.", "The values with spin–orbit coupling rest on a further run, with no atom moved and the spins started along c. All the others leave it out.", "The hull is built from a list of measured and predicted phases of these elements, in the same method. Most of those were relaxed by a learned potential and then loosely by DFT, which in a few left the potential's cell as it was.", "The energies of the metals with a U, and of O₂, F₂ and Cl₂, each have a shift that is fitted to measured formation enthalpies.", "The formation energy leaves out zero-point energy, which matters with so much hydrogen, and in our tests those of compounds rich in N–H bonds lay 0.06 to 0.19 eV per atom below their measured enthalpies.", "A label such as H1 counts that element's sites, in the structure's order.", "Our list of phases has no other structure of this formula, so none was compared.", "In our tests on oxides, the gap in r²SCAN with a U missed measured ones by 0.5 eV on average, and was about as often too wide as too narrow.", "With spin–orbit coupling a gap in r²SCAN+U+rVV10 is usually too narrow, so it needn't be nearer the real one than the gap without.", "r²SCAN+U+rVV10 can choose the wrong magnetic order, or give one to a crystal that really has none."], "caution": "Some of these results are doubtful; see the notes after them.", "structure": {"cell": {"a": 7.085, "b": 7.077, "c": 15.076}, "sites": [["N", "8k", 0.2074, 0.0025, 0.405], ["H", "8k", 0.0056, 0.3895, 0.3138], ["H", "8k", 0.1395, 0.4983, 0.5541], ["H", "8k", 0.1491, 0.0182, 0.3434], ["H", "8k", 0.2007, 0.387, 0.9125], ["H", "8k", 0.2124, 0.3821, 0.0959], ["Co", "2a", 0, 0, 0], ["Pt", "2c", 0, 0, 0.5], ["C", "8k", 0.0061, 0.11, 0.1821], ["O", "4e", 0.2834, 0, 0], ["O", "4j", 0, 0.5, 0.3533], ["O", "8k", 0.0039, 0.1899, 0.1068], ["O", "8k", 0.0176, 0.1884, 0.2555]], "relaxed_in": "r²SCAN+U+rVV10 (U = 2.3 eV on Co)", "before_relaxation": {"source": "a calculated one from the Open Quantum Materials Database", "space_group": "I222", "cell": {"a": 6.833, "b": 6.938, "c": 14.967}, "sites": [["N", "8k", 0.2139, 0.0047, 0.4038], ["H", "8k", 0.0034, 0.3852, 0.3146], ["H", "8k", 0.1404, 0.4985, 0.5561], ["H", "8k", 0.1516, 0.0206, 0.3416], ["H", "8k", 0.1918, 0.3803, 0.9113], ["H", "8k", 0.2003, 0.3821, 0.0974], ["Co", "2a", 0, 0, 0], ["Pt", "2c", 0, 0, 0.5], ["C", "8k", 0.0042, 0.1115, 0.1822], ["O", "4e", 0.2809, 0, 0], ["O", "4j", 0, 0.5, 0.355], ["O", "8k", 0.004, 0.1935, 0.1059], ["O", "8k", 0.0115, 0.1925, 0.2568]]}}, "values": {"formation_energy_eV_per_atom": -0.893, "energy_above_hull_meV_per_atom": 47, "band_gap_eV": 3.49, "gap_is_direct": false, "least_direct_gap_eV": 3.53, "density_g_per_cm3": 2.51, "volume_Å3_per_atom": 9.0, "magnetic_order": "ferromagnetic", "kind_of_order_is_decided_in_this_method": false, "net_moment_μB_per_formula_unit": 3.0, "formation_energy_with_spin_orbit_eV_per_atom": -0.892, "band_gap_with_spin_orbit_eV": 3.19, "dimensions_of_bonding": 0, "is_polar": false, "nearest_neighbours_Å": {"H–O": 0.98, "N–H": 1.02, "C–O": 1.24, "Co–O": 2.01, "N–Pt": 2.05}, "neighbours": {"N": "3 H at 1.02 Å and 1 Pt at 2.05 Å", "H1 and H2": "1 O at 0.98 Å, facing 1 O at 1.67 to 1.71 Å (O–H···O 174 to 178°)", "H3, H4 and H5": "1 N at 1.02 Å, facing 1 O at 2.01 to 2.03 Å (N–H···O 148 to 166°)", "Co": "6 O (2 at 2.01 and 4 at 2.10 Å) [CoO₆ octahedron, angles 80 to 100°]", "Pt": "4 N at 2.05 Å [PtN₄ square]", "C": "2 O at 1.24 and 1.27 Å (127° apart) and 1 C at 1.56 Å", "O1": "2 H at 0.98 Å (112° apart) and 1 Co at 2.01 Å", "O2": "2 H at 0.98 Å (105° apart)", "O3": "1 C at 1.27 Å and 1 Co at 2.10 Å (C–O–Co 114°)", "O4": "1 C at 1.24 Å"}, "lowest_mixture_of_other_formulas": [{"formula": "(NH4)4(CO3)(HCO3)2·H2O", "space_group": "Fmm2", "share_of_atoms": 0.441, "formation_energy_eV_per_atom": -0.93, "structure_is_from": "the Materials Project"}, {"formula": "(NH4)2CO3·H2O", "space_group": "Pnma", "share_of_atoms": 0.405, "formation_energy_eV_per_atom": -0.868, "structure_is_from": "OQMD"}, {"formula": "CoCO3", "space_group": "R-3c", "share_of_atoms": 0.119, "formation_energy_eV_per_atom": -1.506, "structure_is_from": "the Materials Project"}, {"formula": "Pt", "share_of_atoms": 0.024}, {"formula": "C", "share_of_atoms": 0.012}], "energy_above_that_mixture_meV_per_atom": 47}, "notes_on_the_results": {"notes": ["Another state ties with parallel spins, which are shown by convention.", "The strongest bonds, judged by their lengths, form separate CoH₄C₄O₁₀, PtN₄H₁₂ and H₂O groups, and the shortest contact between those is H–O at 1.67 Å. Between atoms other than H it is O–O at 2.66 Å.", "The formation energy is relative to N₂ molecules, H₂ molecules, Co's fitted energy, fcc Pt, graphite and O₂'s fitted energy.", "The magnetic order is undecided, since the lowest states are too close to rank with confidence. The spins lie 7.1 Å or more apart and hardly couple, so they would be paramagnetic at all but the lowest temperatures.", "Occupations of the d shells' natural orbitals, out of 1 for each spin, with U = 2.3 eV on Co: Co, majority 1.00 × 4, 0.99 and minority 0.99 × 2, 0.12, 0.11, 0.04.", "The electrons with a U may settle in several states, and this is the lowest that a search found in this cell.", "The band gap is indirect, from Γ to a point near k = (0.53, 0, 0). Both edges of the gap belong to the majority spin. The least direct gap within one spin lies at a point near k = (0.58, 0, 0). Here k is in the reciprocal axes of the conventional cell."]}, "run_times": {"relaxation_and_ground_state": ["The learned potential PET-OMat, first guess at the structure, which DFT may not use (42 atoms): 19 s on 4 vCPUs (AMD EPYC).", "r²SCAN+U+rVV10 single point, 11 runs (spin-polarised): from 10 s (42 atoms, 16 k-points, light settings) to 24 s (84 atoms, 16 k-points, light settings) on 16 vCPUs (AMD EPYC), summing to 2.7 min.", "r²SCAN+U+rVV10 single point (42 atoms, 16 k-points, light settings): 15 s on 4 vCPUs (AMD EPYC).", "r²SCAN+U+rVV10 search for the lowest filling of the orbitals, 2 runs (42 atoms, 9 k-points, spin-polarised, light settings): 31 s to 1.9 min each on 4 vCPUs (AMD EPYC).", "r²SCAN+U+rVV10 relaxation, 5 runs (spin-polarised): from 19 s (42 atoms, 32 k-points, 3 steps) to 76 s (84 atoms, 64 k-points, 2 steps) on 16 vCPUs (AMD EPYC), summing to 3.6 min.", "r²SCAN+U+rVV10 single point with band energies, 3 runs (42 atoms, spin-polarised): from 20 s (16 k-points, bands at 14 k-points) to 43 s (128 k-points, bands at 30 k-points) on 16 vCPUs (AMD EPYC), summing to 99 s.", "r²SCAN+U+rVV10+SOC single point with band energies, 2 runs (42 atoms, 16 k-points): 34 s (bands at 14 k-points) and 86 s (with a search for the band edges over many further k-points) on 16 vCPUs (AMD EPYC).", "Together these used 2.9 vCPU-hours."]}}